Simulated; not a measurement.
{"formula": "Rb4SrPu3O12", "space_group": "Im-3m", "property": "refractive index and optical absorption", "method": {"name": "r²SCAN by independent particles, moved to HSE06's gap, without excitons, local fields, phonons or spin–orbit coupling", "program": "dft", "known_error": "In our test on PbTe, whose gap spin–orbit coupling nearly closes, this method falsely made it a solar cell of 28% efficiency."}, "notes": ["Spin–orbit coupling, which is left out, splits a partly filled f shell, and may change the gap and this spectrum markedly.", "The onsets share the error of HSE06's gap. We have no test on such magnets, and in our tests on four magnetic dioxides of actinides HSE06 missed the measured gap by 0.3 eV on average.", "Coordinates of k are in the reciprocal axes of the conventional cell.", "The remaining notes are on the crystal's structure and ground state.", "A partly filled 5f shell has several states in r²SCAN, and a calculation can end in one that is up to 0.1 eV per atom above the lowest, with another gap and another ranking of the magnetic orders.", "r²SCAN puts the filled 5f levels of plutonium too high and the empty ones too low, so the real gap may be much wider than r²SCAN's, as it was by 1.5 to 2 eV in our tests of three dioxides.", "The ground state's two gaps alone don't show whether spin–orbit coupling has inverted the bands.", "With spin–orbit coupling a gap in r²SCAN is usually too narrow, unless the bands are inverted, so it needn't be nearer the real one than the gap without.", "r²SCAN can choose the wrong magnetic order, or give one to a crystal that really has none."], "caution": "Some of these results are doubtful; see the notes after them.", "values": {"refractive_index_at_long_wavelengths": 2.24, "electronic_permittivity": 5.02, "refractive_index_at_589_nm": 2.85, "abbe_number": null, "onset_of_direct_absorption_at_1_per_μm_eV": 2.2, "onset_above_band_gap_eV": 0.21, "onset_of_direct_absorption_at_10_per_μm_eV": 2.23, "direct_absorption_at_589_nm_per_μm": 0, "efficiency_of_an_ideal_solar_cell_0.5_μm_thick_by_direct_absorption_percent": 15.9}, "structure": {"cell": {"a": 8.688}, "sites": [["Rb", "8c", 0.25, 0.25, 0.25], ["Sr", "2a", 0, 0, 0], ["Pu", "6b", 0, 0.5, 0.5], ["O", "12d", 0.25, 0, 0.5], ["O", "12e", 0.282, 0, 0]], "relaxed_in": "r²SCAN", "starting_structure": "a calculated one from the Alexandria database"}, "ground_state": {"method": "r²SCAN", "program": "dft", "energy_above_hull_meV_per_atom": 0, "magnetic_order": "ferromagnetic"}, "notes_on_the_results": {"notes": ["Spin–orbit coupling takes much of r²SCAN's gap, so this spectrum, which lacks it, may be far from the real one.", "Every transition is moved up by 1.63 eV, which makes the least direct gap 2.20 eV, as in HSE06. The band gap in HSE06 is 1.99 eV, and without phonons nothing is absorbed between the two. The calculated cell is nearly 4 copies of a smaller one, whose bands it folds together, so the least direct gap here may be an indirect gap of that smaller cell.", "The transition across r²SCAN's least direct gap, at a point near k = (0.5, 0.5, 0.29) in this cell's folded zone, is weak: its Kane energy 2|p|²/m is 0.07 eV, as a mean over polarisations. The first transition at that point whose mean Kane energy is 1 eV or more lies 2.95 eV higher. But absorption is strong just above that gap, so the transition across the least direct gap doesn't describe the edge.", "Up to 9 eV, the mean ε₂, smoothed by 0.1 eV, has 6 peaks, of which the lowest in energy and the most prominent are 6.2 at 2.4 eV, 4.2 at 6.1 eV, 4.1 at 6.9 eV and 3.3 at 8.0 eV.", "The index doesn't rise from 656 nm to 486, where it is 2.56 and 2.20, so it has no Abbe number.", "Sunlight (AM1.5G) offers 14.8 mA/cm² above the band gap of 1.99 eV, of which a film 500 nm thick on a mirror, with no reflection at its front, absorbs 10.3 by direct transitions. With only the radiative loss of a perfect absorber with that gap, a film's efficiency would be 15.9%. That is as uncertain as the absorption near the edge.", "The shift exceeds the gap that it corrects, so the strength of the absorption near the edge is uncertain. Where that absorption is strong, the index is uncertain too, even at long wavelengths. In a magnet one shift for all transitions is crude, and those within an ion's own shell, which colour many such crystals, are missing. With Pu, spin–orbit coupling could lower the edge by anything from almost nothing to about 1.2 eV, and no value from this spectrum is corrected for that. If p, d or f levels of Pu form a band edge, spin–orbit coupling mixes them, which can brighten a weak or forbidden transition, though not one that parity forbids. r²SCAN misplaces the f levels of Pu, so the transitions from or to them are unreliable.", "The remaining notes are on the crystal's structure and ground state.", "The ground state's moments on plutonium are the spins alone, without the orbital moments that spin–orbit coupling brings. The real moments on plutonium, and their order, may be quite different, or they may vanish."]}, "run_times": {"this_property": ["HSE06 single point with band energies, 2 runs (20 atoms, 3×3×3 k-mesh, bands at 5 k-points, spin-polarised): 3.3 to 4.5 min each on 16 vCPUs (Intel Xeon).", "PBEsol+U single point, 2 runs (20 atoms, 2×2×2 k-mesh, spin-polarised): 10 to 12 s each on 4 vCPUs (Intel Xeon).", "PBEsol+U search for the lowest filling of the orbitals (20 atoms, 2×2×2 k-mesh, spin-polarised, light settings): 3.4 min on 4 vCPUs (Intel Xeon).", "r²SCAN single point with independent-particle optics, 2 runs (20 atoms, 256 k-points, spin-polarised): 31 s (1 k-point for the optics, 68 empty bands) and 7.8 min (108 empty bands, k·p interpolation between the k-points) on 16 vCPUs.", "Together these used 4.5 vCPU-hours."]}}